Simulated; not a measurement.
{"formula": "Ba6Pt2N", "space_group": "P2_1/c", "property": "orbital make-up of the electronic states", "method": {"name": "r²SCAN, with Löwdin's projections of the states", "program": "our DFT code", "known_error": "In our tests on 61 crystals, our DFT code and VASP agreed within 0.05 eV on a centre and 1 point on a share nine times in ten, but another choice of orbitals often changes a share by 10 to 60% of itself, and typically moves a centre by 0.1 eV, or by 0.3 for an early metal's d and 0.7 for a metal's p."}, "notes": ["Our DFT code projects the states on free atoms' orbitals, made orthogonal by Löwdin's method, and our own script averages over energy, so counts and shares are approximate.", "A shell's centre is the mean energy of the middle 80% of its filled states, over all its element's atoms, and its marks are the means around their 10% and 90% points. Its count includes its share of the bonds, so a formally empty shell has one too.", "What a shell has below the lowest energy that is counted, as in the 2s bands of N, O and F, is left out, so its count can be short.", "Energies are from the Fermi level, and states are counted down to −12 eV, or −17 for Ba 5p. A shell may have gaps between its marks, so its centre is a mean and needn't be a level. Weight in a distant band can pull a mark far out, and the centre too.", "Densities of states are of both spins, and are converged to about 5%, except beside narrow peaks and in dips. Those at the Fermi level are averaged over about 0.1 eV, so beside a steep edge they take in its tail.", "The rest of the states lies in shells that aren't named, such as most elements' outer s, or in no orbital, as between the atoms. Most metals' empty p shells aren't projected on, so their neighbours' counts and shares take in part of that weight.", "The empty d shell of Ba is projected on for the shares, and not for the counts.", "The d shell of Ba is wide enough to take in part of the neighbours' states, so its weight at the Fermi level can be too high.", "These states are calculated without spin–orbit coupling, which would split Ba 5p and Pt 5d."], "values": {"filled_shells": {"Ba 5p": {"electrons_per_atom": 6.0, "centre_eV": -14.12, "lower_mark_eV": -14.7, "upper_mark_eV": -13.6}, "Pt 5d": {"electrons_per_atom": 9.5, "centre_eV": -2.76, "lower_mark_eV": -2.9, "upper_mark_eV": -2.6}, "N 2p": {"electrons_per_atom": 4.7, "centre_eV": -1.99, "lower_mark_eV": -2.3, "upper_mark_eV": -1.5}}, "states_at_the_fermi_level_per_eV_per_atom": 0.73, "mean_states_per_eV_per_atom_in_ranges_from_the_fermi_level": {"−1.5 to 0 eV": 0.37, "−0.3 to 0 eV": 0.69, "0 to 0.3 eV": 0.84, "0 to 1.5 eV": 1.01}, "shares_at_the_fermi_level_percent": {"Ba 5d": 66, "N 2p": 4, "Pt 5d": 3, "the rest": 26}, "states_at_the_fermi_level_per_eV_per_atom_of_its_element": {"Ba 5d": 0.73, "Pt 5d": 0.1, "N 2p": 0.27}}, "structure": {"cell": {"a": 7.45, "b": 8.319, "c": 12.952, "beta": 124.79}, "sites": [["Ba", "4e", 0.1031, 0.0486, 0.2343], ["Ba", "4e", 0.2195, 0.701, 0.0652], ["Ba", "4e", 0.3667, 0.1547, 0.0667], ["Pt", "4e", 0.2915, 0.1078, 0.7515], ["N", "2a", 0, 0, 0]], "relaxed_in": "r²SCAN", "starting_structure": "a calculated one from the Alexandria database"}, "ground_state": {"method": "r²SCAN", "program": "our DFT code", "energy_above_hull_meV_per_atom": 73, "magnetic_order": "none"}, "notes_on_the_results": {"notes": ["Within 1.5 eV of the Fermi level the density of states, per eV and atom and averaged over about 0.1 eV, is highest (1.31) at +1.35 eV. Unaveraged, it is under 0.002, as in a gap or a very light band, from about −1.88 to −1.08 eV."]}, "run_times": {"this_property": ["Our DFT code, r²SCAN single point with density of states, 2 runs (18 atoms, 100 k-points, 504-point k-mesh for the density of states): 3.1 to 3.2 min each on 16 vCPUs (Intel Xeon).", "Of these, the runs added for the analysis of the shells (methods run: r²SCAN) used 50 vCPU-minutes.", "Of these, the runs added for the analysis of the Fermi level (methods run: r²SCAN) used 51 vCPU-minutes.", "A calculation may also rest on runs that weren't added for it."]}}